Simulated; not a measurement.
{"formula": "Na3AlH6", "space_group": "P2_1/c", "property": "Seebeck coefficient against doping and temperature", "of": {"carriers": "holes"}, "method": {"name": "Boltzmann equation at a constant relaxation time, on r²SCAN's bands with spin–orbit coupling", "program": "The DFT code and BoltzTraP2 26.3.1", "known_error": "In our only tests with gaps over 1 eV in r²SCAN, on three oxides and TiCoSb, whose gaps reach 2.2 eV, it fell short of all 14 measured coefficients, typically by a third."}, "notes": ["BoltzTraP2 interpolated the bands from 166 k-points that symmetry leaves distinct, and misses further points near the edges by about 1 meV.", "Each mass is that of one parabolic band with as many holes and the same conductivity or Seebeck coefficient.", "The values without an axis are for grains of all orientations side by side. In so low a symmetry the axes are the conductivity's principal ones, which are found anew at each doping and temperature.", "While one sign of carrier conducts, the coefficient depends on how the relaxation time changes with energy, and not on its length. The second set of values has scattering in proportion to the density of states, which in doped crystals missed measurements by more, nearly always falling short, and sometimes had the wrong sign.", "The highest power factor is sought among the dopings of 10¹⁷ to 10²¹ per cm³ that give the coefficient the carriers' own sign, and leave the Fermi level within 0.5 eV of the gap.", "Doping only moves the Fermi level in the static crystal's bands, which is crude at 10²¹ per cm³. Phonon drag and polarons are left out, and whether the crystal can be so doped or so heated isn't calculated.", "The remaining notes are on the crystal's structure and ground state.", "The gap in r²SCAN is typically 20 to 30% too narrow, by our tests."], "structure": {"cell": {"a": 5.312, "b": 5.503, "c": 9.297, "beta": 124.8}, "sites": [["Na", "2a", 0, 0, 0], ["Na", "4e", 0.2581, 0.0482, 0.7474], ["Al", "2d", 0.5, 0, 0.5], ["H", "4e", 0.1841, 0.045, 0.283], ["H", "4e", 0.2732, 0.6699, 0.0443], ["H", "4e", 0.3994, 0.2327, 0.0612]], "relaxed_in": "r²SCAN", "starting_structure": "a measured one, of the deuterated compound, from the Crystallography Open Database"}, "values": {"net_doping_per_cm3": [1e+18, 1e+19, 1e+20, 1e+21], "seebeck_coefficient_microvolt_per_K": {"300 K": [602, 404, 213, 68], "600 K": [692, 494, 298, 122], "900 K": [745, 547, 350, 164]}, "seebeck_coefficient_with_scattering_by_density_of_states_microvolt_per_K": {"300 K": [553, 356, 170, 30], "600 K": [635, 437, 241, 62], "900 K": [684, 486, 288, 99]}, "seebeck_coefficient_by_axis_microvolt_per_K": {"best conducting": {"300 K": [603, 405, 214, 75], "600 K": [697, 499, 303, 127], "900 K": [748, 550, 353, 165]}, "second": {"300 K": [602, 404, 212, 57], "600 K": [683, 485, 289, 112], "900 K": [737, 539, 342, 157]}, "third": {"300 K": [599, 402, 209, 64], "600 K": [688, 490, 294, 124], "900 K": [749, 550, 354, 172]}}, "conductivity_over_relaxation_time_1e18_per_ohm_m_s": {"300 K": [0.014, 0.14, 1.4, 13], "600 K": [0.013, 0.13, 1.2, 11], "900 K": [0.01, 0.1, 0.99, 8.5]}, "conductivity_over_relaxation_time_by_axis_1e18_per_ohm_m_s": {"best conducting": {"300 K": [0.023, 0.23, 2.3, 23], "600 K": [0.022, 0.22, 2.1, 19], "900 K": [0.018, 0.17, 1.7, 15]}, "second": {"300 K": [0.012, 0.12, 1.2, 11], "600 K": [0.011, 0.11, 1.1, 8.7], "900 K": [0.0082, 0.082, 0.81, 6.7]}, "third": {"300 K": [0.0062, 0.062, 0.62, 5.3], "600 K": [0.0055, 0.055, 0.54, 4.6], "900 K": [0.0044, 0.044, 0.43, 3.7]}}, "fermi_level_below_the_valence_band_top_eV": {"300 K": [-0.12, -0.06, 0.01, 0.15], "600 K": [-0.29, -0.17, -0.05, 0.12], "900 K": [-0.5, -0.32, -0.13, 0.07]}, "conductivity_mass_in_electron_masses": {"300 K": [2.0, 2.0, 2.0, 2.2], "600 K": [2.2, 2.2, 2.3, 2.6], "900 K": [2.8, 2.8, 2.9, 3.3]}, "seebeck_mass_in_electron_masses": {"300 K": [2.3, 2.3, 2.3, 2.3], "600 K": [2.3, 2.3, 2.3, 2.3], "900 K": [2.3, 2.3, 2.3, 2.3]}, "highest_power_factor_over_relaxation_time_1e10_W_per_m_K2_s": {"300 K": 7.2, "600 K": 17, "900 K": 23}, "doping_at_that_power_factor_per_cm3": {"300 K": 3e+20, "600 K": 6e+20, "900 K": 9e+20}, "seebeck_coefficient_at_that_power_factor_microvolt_per_K": {"300 K": 137, "600 K": 156, "900 K": 175}, "gap_of_these_bands_eV": 3.54}, "ground_state": {"method": "r²SCAN", "program": "dft", "energy_above_hull_meV_per_atom": 0, "magnetic_order": "none"}, "notes_on_the_results": {"notes": ["The bands have a gap of 3.54 eV, against a gap of 3.54 eV without spin–orbit coupling.", "Within 0.3 eV of their top, the valence bands have maxima at Γ (one valley) and at a point near k = (0.31, 0.5, −0.08) (2 valleys, 0.30 eV lower). Here k is in the reciprocal axes of the conventional cell. Valleys with a barrier of under 15 meV between them count as one."]}, "run_times": {"this_property": ["r²SCAN+SOC single point with band energies, 3 runs (20 atoms, 36 k-points): from 8 s (bands at 41 k-points) to 16 s (bands at 90 k-points) on 16 vCPUs (AMD EPYC), summing to 37 s.", "BoltzTraP2, band interpolation and Boltzmann transport (20 atoms, 6 bands, 166 irreducible k-points): 5 s on 4 vCPUs (AMD EPYC).", "BoltzTraP2, band interpolation and search for valleys (20 atoms, 6 bands, 166 irreducible k-points): 3 s on 4 vCPUs (AMD EPYC).", "Together these used 10 vCPU-minutes."]}}